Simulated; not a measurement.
{"material": "amorphous Si₇₄B₂₆ oxynitride with 68% N", "family": "silicate glasses and oxynitrides", "design": {"base": "Si", "second": "B", "second_percent": 26, "third": null, "third_percent": 0, "fourth": null, "fourth_percent": 0, "nitrogen": 68}, "nominal_atomic_percent": {"B": 10.85, "N": 39.61, "O": 18.64, "Si": 30.89}, "method": "One cell of this glass, which learned potentials quenched from the melt and DFT then relaxed. One cell's values scatter about the glass's. Springs kept the hot anions from pairing. So fast a quench leaves more disorder than a real glass has, and the composition may really crystallise or unmix. VASP then calculated the cells in r²SCAN+rVV10 at one k-point, without spin. A cell counts as relaxed if no force is over 0.15 eV/Å. A learned potential proposes how the ions follow a strain or a field, and directions in which it slides are pinned. That can leave one cell's modulus a fifth too high. The moduli are Voigt's averages, an upper bound. Neighbours are counted within 1.32 times the cation's usual distance to its three nearest anions, and their means are over the cations. The mean bond length averages each kind of bond's median. The formation energy is from the elements' crystals and molecules, whose runs had their own cutoff and k-meshes, with no correction. The electrons' responses are plain r²SCAN's. The spectrum is of independent electrons on a finer mesh, with the empty bands raised by HSE06's shift. Tauc's line is fitted where α is 30,000 to 200,000 per cm, and no gap is given where it ends well below the cells' lowest transitions. The index is at 633 nm, from ε∞ in a finite field, with that spectrum's dispersion.", "check_against_measurements": {"summary": "Against measurements on dense films and bulk glasses of oxides and oxynitrides, this method's mean error, and its root-mean-square error in a change, were: density 1% low and 5% (45 cases); Young's modulus 18% low and 21% (29 cases); index 1% high and 3% (34 cases); dielectric constant κ 3% low and 37% (76 cases); Tauc gap 13% low and 23% (31 cases, and 1 with no value). Over amorphous materials of all sorts, they were 1% high and 2% for 50 bond lengths, and 1% high and 13% for 53 coordination numbers. No formation energy or thermal conductivity was compared.", "properties": {"density": {"bar": "met", "least_change_taken_as_resolved": "12%"}, "Young's modulus": {"bar": "missed, with an error in a change of 21% (23% among films), against a bar of 11% and 64% for predicting no change", "least_change_taken_as_resolved": "26%"}, "refractive index": {"bar": "missed, with an error in a change of 4.1% among films, against a bar of 3.5% and 19% for predicting no change", "least_change_taken_as_resolved": "7%"}, "dielectric constant κ": {"bar": "missed, with an error in a change of 37% (45% among films), against a bar of 15% and 90% for predicting no change", "least_change_taken_as_resolved": "57%"}, "Tauc gap": {"bar": "missed, with an error in a change of 23%, against a bar of 9% and 39% for predicting no change", "least_change_taken_as_resolved": "26%"}, "mean bond length": {"bar": "missed, with an error in a change of 2.7% among films, against a bar of 2% and 22% for predicting no change", "least_change_taken_as_resolved": "4%"}, "mean coordination number": {"bar": "missed, with an error in a change of 13% (15% among films), against a bar of 10% and 69% for predicting no change", "least_change_taken_as_resolved": "17%"}}}, "caution": "Some of these results are doubtful; see the notes after them.", "atoms_in_the_cell": {"B": 11, "N": 41, "O": 19, "Si": 32}, "density_g_per_cm3": 2.657, "youngs_modulus_gpa": 162.751, "mean_coordination": 3.721, "mean_bond_length_angstrom": 1.656, "formation_energy_ev_per_atom": -1.493, "static_dielectric_constant": 6.356, "refractive_index": 1.846, "tauc_gap_ev": 4.646, "bulk_modulus_gpa": 108.355, "shear_modulus_gpa": 65.118, "electronic_dielectric_constant": 3.321, "hse06_gap_between_levels_at_gamma_ev": 3.528, "failures": [], "structure_from_the_learned_potential": {"cubic_cell_side_angstrom": 10.596, "positions_angstrom": {"B": [[4.096, 0.077, 7.333], [2.866, 4.078, 9.067], [9.957, 3.413, 4.128], [8.888, 3.512, 6.127], [7.794, 0.185, 2.108], [4.239, 5.577, 7.667], [6.759, 9.007, 3.968], [8.456, 2.704, 2.27], [7.956, 9.623, 0.131], [2.465, 7.006, 4.606], [2.861, 6.64, 9.191]], "N": [[0.139, 5.307, 7.732], [4.582, 5.669, 0.991], [2.585, 9.828, 1.56], [5.691, 5.521, 7.306], [8.776, 10.134, 1.226], [3.79, 9.556, 3.709], [5.543, 3.561, 1.757], [2.959, 7.734, 10.26], [2.573, 2.706, 9.513], [7.481, 3.614, 5.698], [9.924, 4.22, 5.322], [7.329, 7.743, 3.945], [9.446, 2.463, 6.949], [6.004, 9.386, 5.259], [8.966, 3.658, 1.287], [8.358, 2.247, 9.519], [6.824, 9.941, 2.795], [0.236, 3.693, 10.128], [2.141, 7.425, 3.215], [0.509, 9.131, 0.266], [10.001, 6.238, 10.232], [1.719, 3.359, 6.29], [2.551, 3.22, 1.421], [1.312, 6.087, 4.961], [6.533, 9.976, 0.02], [4.802, 0.778, 1.817], [7.127, 0.443, 7.844], [6.634, 4.58, 9.932], [0.595, 2.966, 3.49], [8.543, 8.776, 9.748], [3.614, 1.444, 7.378], [10.275, 7.966, 8.245], [3.62, 6.752, 8.059], [4.782, 8.332, 1.55], [7.533, 5.906, 1.553], [7.544, 1.61, 1.884], [2.282, 5.313, 9.657], [9.702, 6.487, 2.613], [0.217, 1.471, 0.493], [3.674, 4.236, 7.935], [8.761, 2.729, 3.656]], "O": [[3.633, 9.813, 6.409], [6.014, 2.074, 3.944], [2.488, 10.524, 9.531], [3.575, 7.469, 5.25], [2.519, 1.315, 3.492], [3.304, 4.456, 3.325], [6.455, 3.032, 7.848], [4.739, 3.416, 5.802], [9.631, 0.092, 8.218], [7.999, 6.23, 8.186], [8.236, 8.997, 6.723], [7.794, 0.762, 5.351], [5.74, 1.768, 9.864], [1.044, 5.179, 2.241], [0.201, 0.164, 2.809], [0.515, 1.023, 5.295], [1.047, 1.26, 7.867], [4.825, 10.168, 8.394], [5.812, 7.087, 9.739]], "Si": [[0.909, 1.283, 3.75], [8.624, 1.362, 8.061], [1.838, 3.88, 2.81], [0.746, 6.399, 3.267], [2.456, 1.28, 8.639], [3.96, 4.254, 1.792], [0.771, 4.852, 6.107], [3.425, 0.269, 2.664], [0.643, 5.125, 9.437], [6.067, 3.986, 6.607], [9.045, 9.185, 8.117], [9.212, 5.409, 1.216], [1.486, 2.7, 0.211], [6.483, 5.923, 8.779], [10.094, 8.073, 10.018], [8.06, 6.889, 2.838], [6.182, 4.963, 0.95], [6.043, 0.282, 9.205], [3.246, 8.511, 2.482], [5.905, 1.996, 2.312], [6.755, 2.962, 9.41], [2.236, 9.286, 10.578], [10.462, 10.504, 1.201], [4.544, 7.238, 0.238], [4.314, 8.993, 5.206], [7.143, 10.164, 6.297], [5.666, 9.832, 1.521], [0.55, 2.05, 6.572], [9.594, 2.666, 0.0], [7.436, 2.22, 4.685], [3.442, 3.049, 6.738], [9.573, 6.424, 8.227]]}}, "structure_relaxed_by_dft": {"cubic_cell_side_angstrom": 10.582, "positions_angstrom": {"B": [[4.07, 0.065, 7.318], [2.872, 4.067, 9.067], [9.942, 3.428, 4.124], [8.875, 3.535, 6.121], [7.799, 0.184, 2.121], [4.221, 5.572, 7.642], [6.734, 9.0, 3.971], [8.453, 2.705, 2.266], [7.944, 9.605, 0.139], [2.466, 6.991, 4.595], [2.855, 6.634, 9.154]], "N": [[0.136, 5.291, 7.729], [4.575, 5.657, 0.97], [2.587, 9.816, 1.56], [5.682, 5.519, 7.279], [8.766, 10.093, 1.247], [3.791, 9.537, 3.708], [5.539, 3.56, 1.751], [2.96, 7.732, 10.235], [2.596, 2.697, 9.523], [7.472, 3.615, 5.672], [9.903, 4.245, 5.314], [7.287, 7.732, 3.952], [9.428, 2.476, 6.935], [5.982, 9.374, 5.284], [8.952, 3.673, 1.287], [8.339, 2.244, 9.506], [6.813, 9.921, 2.796], [0.246, 3.662, 10.104], [2.131, 7.419, 3.204], [0.508, 9.107, 0.273], [9.993, 6.222, 10.242], [1.717, 3.357, 6.287], [2.548, 3.217, 1.437], [1.303, 6.081, 4.948], [6.526, 9.967, 0.022], [4.79, 0.783, 1.815], [7.112, 0.434, 7.828], [6.622, 4.571, 9.902], [0.602, 2.963, 3.51], [8.54, 8.778, 9.732], [3.605, 1.438, 7.361], [10.27, 7.954, 8.242], [3.619, 6.757, 8.028], [4.778, 8.313, 1.548], [7.523, 5.906, 1.549], [7.551, 1.604, 1.873], [2.282, 5.31, 9.654], [9.681, 6.526, 2.602], [0.212, 1.46, 0.51], [3.677, 4.221, 7.931], [8.766, 2.718, 3.646]], "O": [[3.586, 9.782, 6.404], [6.01, 2.061, 3.935], [2.481, 10.51, 9.526], [3.591, 7.438, 5.225], [2.518, 1.307, 3.508], [3.297, 4.491, 3.316], [6.457, 3.018, 7.815], [4.728, 3.422, 5.78], [9.616, 0.103, 8.189], [7.999, 6.208, 8.165], [8.243, 8.978, 6.707], [7.797, 0.75, 5.339], [5.717, 1.759, 9.83], [1.011, 5.165, 2.238], [0.194, 0.153, 2.828], [0.519, 1.009, 5.312], [1.043, 1.282, 7.884], [4.805, 10.141, 8.379], [5.828, 7.074, 9.735]], "Si": [[0.904, 1.28, 3.765], [8.605, 1.373, 8.039], [1.832, 3.879, 2.821], [0.734, 6.406, 3.254], [2.464, 1.28, 8.636], [3.955, 4.255, 1.786], [0.771, 4.844, 6.1], [3.423, 0.271, 2.669], [0.643, 5.107, 9.438], [6.065, 3.985, 6.576], [9.045, 9.176, 8.104], [9.209, 5.417, 1.221], [1.49, 2.678, 0.222], [6.472, 5.916, 8.748], [10.078, 8.05, 10.013], [8.032, 6.9, 2.835], [6.178, 4.962, 0.934], [6.027, 0.266, 9.185], [3.247, 8.493, 2.475], [5.907, 1.992, 2.3], [6.736, 2.953, 9.383], [2.229, 9.272, 10.568], [10.445, 10.475, 1.215], [4.542, 7.231, 0.231], [4.302, 8.973, 5.213], [7.138, 10.143, 6.288], [5.652, 9.819, 1.525], [0.544, 2.052, 6.578], [9.577, 2.656, 0.007], [7.437, 2.21, 4.673], [3.439, 3.043, 6.725], [9.567, 6.418, 8.195]]}}, "notes_on_the_results": {"known_limit": "Over the 6 cells of amorphous Si₇₄B₂₆ oxynitride with 68% N, 6 of the 64 B atoms have only two neighbours. The learned potential's fast quench often leaves such atoms, so boron's coordination here, and the properties that depend on it, needn't be a real glass's."}, "run_times": ["melt and quench on the learned potential PET-MAD-S 1.6 (with VASP's single points, to correct its pressure), 6 runs (96 to 103 atoms): 6,808 to 9,108 s each on 4 vCPUs (AMD EPYC).", "r²SCAN+rVV10 relaxation in VASP, 6 runs (96 to 103 atoms): 149 to 1,116 s each on 16 vCPUs (AMD EPYC, Intel Xeon).", "r²SCAN response to a field in VASP, 4 runs (96 to 103 atoms): 939 to 1,184 s each on 16 vCPUs (AMD EPYC).", "r²SCAN+rVV10 force constants in VASP, 4 runs (96 to 103 atoms): 453 to 529 s each on 16 vCPUs (AMD EPYC, Intel Xeon).", "r²SCAN+rVV10 elastic constants in VASP, 6 runs (96 to 103 atoms): 431 to 1,840 s each on 16 vCPUs (AMD EPYC, Intel Xeon).", "HSE06 levels in VASP, 4 runs (96 to 103 atoms): 59 to 147 s each on 16 vCPUs (AMD EPYC, Intel Xeon).", "r²SCAN optical spectrum in VASP, 4 runs (96 to 103 atoms): 462 to 600 s each on 16 vCPUs (AMD EPYC)."]}